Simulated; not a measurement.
{"formula": "LaY2Cu", "space_group": "P4/mmm", "property": "relaxed structure and formation energy", "method": {"name": "r²SCAN", "program": "dft", "known_error": "On alloys and other crystals with few anions or none in our tests, it missed measured formation enthalpies by 0.05 eV per atom and volumes by 1.5% on average. Its competing phases and elements may have used any of our builds. Put on one zero, their energies agreed within 0.13 meV per atom in nine of ten, but about one magnetic run in fifty ended in another state."}, "notes": ["A learned potential took the relaxation's first steps, and DFT finished it. No distortion of lower symmetry was looked for, except any that an order of spins or orbitals brings, so the crystal may be unstable against one.", "In our tests the cohesive energies of 22 transition metals missed by 0.4 eV per atom on average, and a compound carries its elements' errors in proportion.", "The states at the Fermi level are averaged over about 0.1 eV."], "caution": "Some of these results are doubtful; see the notes after them.", "structure": {"cell": {"a": 3.523, "c": 9.075}, "sites": [["La", "1a", 0, 0, 0], ["Y", "2h", 0.5, 0.5, 0.3163], ["Cu", "1b", 0, 0, 0.5]], "relaxed_in": "r²SCAN", "before_relaxation": {"source": "a calculated one from the Alexandria database", "space_group": "P4/mmm", "cell": {"a": 3.547, "c": 8.895}, "sites": [["La", "1a", 0, 0, 0], ["Y", "2h", 0.5, 0.5, 0.3121], ["Cu", "1b", 0, 0, 0.5]]}}, "values": {"formation_energy_eV_per_atom": null, "cohesive_energy_eV_per_atom": 4.09, "band_gap_eV": 0.0, "states_at_fermi_level_per_eV_per_atom": 1.13, "unenhanced_sommerfeld_coefficient_mJ_per_K2_per_mol_of_atoms": 2.67, "density_g_per_cm3": 5.61, "volume_Å3_per_atom": 28.16, "magnetic_order": "antiferromagnetic", "kind_of_order_is_decided_in_this_method": true, "net_moment_μB_per_formula_unit": 0.0, "dimensions_of_bonding": 3, "is_polar": false, "nearest_neighbours_Å": {"Y–Cu": 3.0, "La–La": 3.52}, "neighbours": {"La": "4 La at 3.52 Å and 8 Y at 3.80 Å [cuboctahedron]", "Y": "4 Cu at 3.00 Å, 5 Y (1 at 3.33 and 4 at 3.52 Å) and 4 La at 3.80 Å", "Cu": "8 Y at 3.00 Å [cube]"}, "shortest_distances_of_other_pairs_Å": {"Cu–Cu": 3.52}, "energy_above_hull_meV_per_atom": null}, "notes_on_the_results": {"notes": ["The energy above the hull has no value, since the competing phases weren't searched for spins that no one atom holds, which could lower them too. Nor were the elements, so the formation energy, which such spins could change by much of its size, has no value either.", "The spin density's absolute value adds up to 0.79 μB per formula unit, and the moments within atomic spheres, without their signs, to 0.15. Before it's relaxed, this state lies 3.0 meV per atom below the one without spin, and 3.0 on a finer k-mesh. DFT often gives a metal weak moments that the real one lacks, so this one's may not be real.", "In its magnetic order, a distortion strains the crystal by up to 0.5%, which is averaged out in the structure that is given."]}, "run_times": {"relaxation_and_ground_state": ["The learned potential PET-MAD, first guess at the structure, which DFT may not use (4 atoms): 14 s on 4 vCPUs (AMD EPYC).", "r²SCAN single point, 17 runs: from 6 s (4 atoms, 294 k-points, light settings) to 33 s (8 atoms, 144 k-points, spin-polarised, light settings) on 4 vCPUs (AMD EPYC), summing to 4.2 min.", "r²SCAN relaxation (4 atoms, 384 k-points, 6 steps): 19 s on 4 vCPUs (AMD EPYC).", "r²SCAN relaxation (4 atoms, 1,960 k-points, 5 steps): 14 s on 16 vCPUs (AMD EPYC).", "r²SCAN single point, 15 runs: from 7 s (4 atoms, 128 k-points, light settings) to 4.9 min (8 atoms, 980 k-points, spin-polarised) on 4 vCPUs (Intel Xeon), summing to 13 min.", "r²SCAN single point (8 atoms, 2,268 k-points, spin-polarised): 3.8 min on 16 vCPUs (Intel Xeon).", "r²SCAN relaxation (8 atoms, 168 k-points, spin-polarised, 6 steps): 2.9 min on 4 vCPUs (Intel Xeon).", "r²SCAN single point with band energies (8 atoms, 980 k-points, bands at 198 k-points, spin-polarised): 4.8 min on 4 vCPUs (Intel Xeon).", "Together these used 2.8 vCPU-hours."]}}